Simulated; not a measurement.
{"formula": "RbTlIn2Br4", "space_group": "P2/m", "property": "orbital make-up of the electronic states", "method": {"name": "r²SCAN+rVV10, with Löwdin's projections of the states", "program": "our DFT code", "known_error": "In our tests on 61 crystals, our DFT code and VASP agreed within 0.05 eV on a centre and 1 point on a share nine times in ten, but another choice of orbitals often changes a share by 10 to 60% of itself, and typically moves a centre by 0.1 eV, or by 0.3 for an early metal's d and 0.7 for a metal's p."}, "notes": ["Our DFT code projects the states on free atoms' orbitals, made orthogonal by Löwdin's method, and our own script averages over energy, so counts and shares are approximate.", "A shell's centre is the mean energy of the middle 80% of its filled states, over all its element's atoms, and its marks are the means around their 10% and 90% points. Its count includes its share of the bonds, so a formally empty shell has one too.", "Energies are from the valence-band top, and states are counted down to −17 eV. A shell may have gaps between its marks, so its centre is a mean and needn't be a level. Weight in a distant band can pull a mark far out, and the centre too.", "The shares of the highest filled and the lowest empty state are means over any states that are degenerate with them. Those within 0.3 eV can differ, since a flatter band nearby can outweigh that state.", "The rest of the states lies in shells that aren't named, such as most elements' outer s, or in no orbital, as between the atoms. Most metals' empty p shells aren't projected on, so their neighbours' counts and shares take in part of that weight.", "These states are calculated without spin–orbit coupling, which would split Br 4p, In 5p, Rb 4p and Tl 6p.", "The remaining notes are on the crystal's structure and ground state.", "Without spin–orbit coupling, the gap in r²SCAN+rVV10 of a halide of Tl or Pb is typically about 10% too narrow.", "With spin–orbit coupling a gap in r²SCAN+rVV10 is usually too narrow, so it needn't be nearer the real one than the gap without."], "structure": {"cell": {"a": 8.121, "b": 4.706, "c": 8.143, "beta": 109.53}, "sites": [["Rb", "1a", 0, 0, 0], ["Tl", "1f", 0, 0.5, 0.5], ["In", "1e", 0.5, 0.5, 0], ["In", "1g", 0.5, 0, 0.5], ["Br", "2m", 0.2538, 0, 0.7492], ["Br", "2n", 0.2561, 0.5, 0.2543]], "relaxed_in": "r²SCAN+rVV10", "starting_structure": "a calculated one from the Alexandria database"}, "values": {"filled_shells": {"Rb 4p": {"electrons_per_atom": 6.0, "centre_eV": -10.52, "lower_mark_eV": -10.6, "upper_mark_eV": -10.5}, "Tl 6s": {"electrons_per_atom": 1.9, "centre_eV": -4.48, "lower_mark_eV": -5.4, "upper_mark_eV": -1.4}, "Tl 6p": {"electrons_per_atom": 0.8, "centre_eV": null, "lower_mark_eV": null, "upper_mark_eV": -1.4}, "In 5s": {"electrons_per_atom": 1.9, "centre_eV": -2.64, "lower_mark_eV": -4.4, "upper_mark_eV": -0.5}, "In 5p": {"electrons_per_atom": 0.8, "centre_eV": null, "lower_mark_eV": null, "upper_mark_eV": -2.3}, "Br 4p": {"electrons_per_atom": 5.5, "centre_eV": -2.55, "lower_mark_eV": -3.9, "upper_mark_eV": -1.3}}, "shares_within_0.3_eV_of_the_valence_band_top_percent": {"Br 4p": 51, "In 5s": 33, "Tl 6s": 11, "Tl 6p": 2, "In 5p": 1, "the rest": 1}, "shares_within_0.3_eV_of_the_conduction_band_bottom_percent": {"In 5p": 47, "Tl 6p": 36, "Br 4p": 3, "the rest": 13}, "shares_of_the_highest_filled_state_percent": {"Br 4p": 54, "In 5s": 33, "Tl 6s": 12, "the rest": 1}, "shares_of_the_lowest_empty_state_percent": {"In 5p": 48, "Tl 6p": 37, "Br 4p": 1, "the rest": 14}}, "ground_state": {"method": "r²SCAN+rVV10", "program": "our DFT code", "energy_above_hull_meV_per_atom": 62, "magnetic_order": "none"}, "notes_on_the_results": {"notes": ["Part of Tl 6p lies far down, among the s bands, which pull its lower mark down to −14.8 eV, and can pull its centre too, which comes out at −4.43 eV, so neither is given as a value.", "Part of In 5p lies far down, among the s bands, which pull its lower mark down to −14.8 eV, and can pull its centre too, which comes out at −4.39 eV, so neither is given as a value.", "The highest energy at which Rb 4p holds most of the states is −10.44 eV, and the next band begins 4.85 eV above that."]}, "run_times": {"this_property": ["Our DFT code, r²SCAN+rVV10 single point with density of states (8 atoms, 96 k-points, 768-point k-mesh for the density of states): 35 s on 16 vCPUs (Intel Xeon)."]}}